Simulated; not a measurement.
{"formula": "La2FePt3Ge4", "space_group": "P-4m2", "property": "magnetic ground state among collinear orders", "method": {"name": "r²SCAN", "program": "dft", "known_error": "On metals of V to Ni other than oxides and halides in our tests, it told rightly whether a magnet has a net moment or is an antiferromagnet in 82 of 96, made strong magnets' net moments 14% too large on average, and gave moments to 13 of 22 that have no magnetic order. Its competing phases and elements may have used any of our builds. Put on one zero, their energies agreed within 0.13 meV per atom in nine of ten, but about one magnetic run in fifty ended in another state."}, "notes": ["The moments are spins alone, and a site's is that within a sphere whose radius is about 0.4 of its atom's shortest bond.", "The values with spin–orbit coupling rest on a further run, with no atom moved and the spins started along c. All the others leave it out.", "r²SCAN puts the magnetic metals Cr, Fe and Co too low in energy beside many of their compounds, so one that has been made can seem unstable, most of all where that element is among its competing phases.", "Plain r²SCAN's moments in the antiferromagnetic metals that we tested were about right where the measured ones are large, but 1 to 2 μB too high where those are about 2 μB or less. Plain r²SCAN also gives moments, small or large, to many metals that have no magnetic order."], "caution": "Some of these results are doubtful; see the notes after them.", "values": {"magnetic_order": "antiferromagnetic", "kind_of_order_is_decided_in_this_method": true, "net_moment_μB_per_formula_unit": 0.0, "site_moments_μB": {"Fe": [2.88, -2.88]}, "with_spin_orbit": {"sizes_of_spin_moments_μB": {"Fe": 2.88}}, "without_it_on_the_same_k_points": {"sizes_of_spin_moments_μB": {"Fe": 2.89}}, "list_of_orders": [{"order": "the ground state's order (spins opposed in all of the Fe–Fe pairs at 4.35 Å and none at 10.20 Å)", "energy_meV_per_magnetic_atom": -55}, {"order": "spins opposed in all of the Fe–Fe pairs at 4.35 Å and half at 10.20 Å", "energy_meV_per_magnetic_atom": -48}, {"order": "spins opposed in all of the Fe–Fe pairs at 4.35 Å and all at 10.20 Å", "energy_meV_per_magnetic_atom": -42}, {"order": "spins opposed in half of the Fe–Fe pairs at 4.35 Å and none at 10.20 Å", "energy_meV_per_magnetic_atom": -17.2}, {"order": "parallel spins", "energy_meV_per_magnetic_atom": 0}]}, "structure": {"cell": {"a": 4.346, "c": 10.192}, "sites": [["La", "2g", 0, 0.5, 0.2519], ["Fe", "1a", 0, 0, 0], ["Pt", "1b", 0.5, 0.5, 0], ["Pt", "2g", 0, 0.5, 0.6241], ["Ge", "1c", 0.5, 0.5, 0.5], ["Ge", "1d", 0, 0, 0.5], ["Ge", "2g", 0, 0.5, 0.8724]], "relaxed_in": "r²SCAN", "starting_structure": "a calculated one from the Alexandria database"}, "ground_state": {"method": "r²SCAN", "program": "dft", "energy_above_hull_meV_per_atom": 28}, "notes_on_the_results": {"notes": ["By their coarse meshes of k-points, the list's energies can be several meV off.", "Spins are opposed in all of the Fe–Fe pairs at 4.35 Å and in none at 6.15 Å. The spins form alternating (110) layers, 3.1 Å apart.", "This is the lowest state found from eight collinear starts. The list's distances and energies, per Fe, are from rougher runs with fewer k-points, on the structure relaxed from parallel spins. With the two compared states relaxed and with the full k-points, this state lies 58 meV per Fe below parallel spins. The list leaves out further states, from −15.3 up."]}}